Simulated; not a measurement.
{"formula": "Nb5Pd4Au", "space_group": "P4/mmm", "property": "orbital make-up of the electronic states", "method": {"name": "r²SCAN, with Löwdin's projections of the states", "program": "our DFT code", "known_error": "In our tests on 61 crystals, our DFT code and VASP agreed within 0.05 eV on a centre and 1 point on a share nine times in ten, but another choice of orbitals often changes a share by 10 to 60% of itself, and typically moves a centre by 0.1 eV, or by 0.3 for an early metal's d and 0.7 for a metal's p."}, "notes": ["Our DFT code projects the states on free atoms' orbitals, made orthogonal by Löwdin's method, and our own script averages over energy, so counts and shares are approximate.", "A shell's centre is the mean energy of the middle 80% of its filled states, over all its element's atoms, and its marks are the means around their 10% and 90% points. Its count includes its share of the bonds, so a formally empty shell has one too.", "Energies are from the Fermi level, and states are counted down to −12 eV, or −17 for Nb 4d. A shell may have gaps between its marks, so its centre is a mean and needn't be a level. Weight in a distant band can pull a mark far out, and the centre too.", "Densities of states are of both spins, and are converged to about 5%, except beside narrow peaks and in dips. Those at the Fermi level are averaged over about 0.1 eV, so beside a steep edge they take in its tail.", "The rest of the states lies in shells that aren't named, such as most elements' outer s, or in no orbital, as between the atoms. Most metals' empty p shells aren't projected on, so their neighbours' counts and shares take in part of that weight.", "These states are calculated without spin–orbit coupling, which would split Au 5d."], "values": {"filled_shells": {"Nb 4d": {"electrons_per_atom": 4.2, "centre_eV": -2.19, "lower_mark_eV": -5.1, "upper_mark_eV": -0.4}, "Pd 4d": {"electrons_per_atom": 9.1, "centre_eV": -3.71, "lower_mark_eV": -5.1, "upper_mark_eV": -1.8}, "Au 5d": {"electrons_per_atom": 9.5, "centre_eV": -5.42, "lower_mark_eV": -6.8, "upper_mark_eV": -3.3}}, "states_at_the_fermi_level_per_eV_per_atom": 0.72, "mean_states_per_eV_per_atom_in_ranges_from_the_fermi_level": {"−1.5 to 0 eV": 0.91, "−0.3 to 0 eV": 0.85, "0 to 0.3 eV": 0.61, "0 to 1.5 eV": 0.76}, "shares_at_the_fermi_level_percent": {"Nb 4d": 69, "Pd 4d": 18, "Au 5d": 2, "the rest": 11}, "states_at_the_fermi_level_per_eV_per_atom_of_its_element": {"Nb 4d": 0.99, "Pd 4d": 0.32, "Au 5d": 0.14}}, "structure": {"cell": {"a": 2.805, "c": 20.752}, "sites": [["Nb", "1a", 0, 0, 0], ["Nb", "2g", 0, 0, 0.1978], ["Nb", "2g", 0, 0, 0.395], ["Pd", "2h", 0.5, 0.5, 0.099], ["Pd", "2h", 0.5, 0.5, 0.2969], ["Au", "1d", 0.5, 0.5, 0.5]], "relaxed_in": "r²SCAN", "starting_structure": "a calculated one from the Alexandria database"}, "ground_state": {"method": "r²SCAN", "program": "our DFT code", "energy_above_hull_meV_per_atom": 49, "magnetic_order": "none"}, "notes_on_the_results": {"notes": ["Within 1.5 eV of the Fermi level the density of states, per eV and atom and averaged over about 0.1 eV, is highest (1.11) at −1.40 eV. Within 1.5 eV of the Fermi level it is lowest (0.52) at the upper end of that range."]}, "run_times": {"this_property": ["Our DFT code, r²SCAN single point with density of states (10 atoms, 507 k-points, 2,116-point k-mesh for the density of states): 24 s on 16 vCPUs (AMD EPYC)."]}}